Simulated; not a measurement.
{"formula": "SnP2O7", "space_group": "P2_1/c", "property": "Mössbauer parameters", "of": {"nucleus": "119Sn"}, "method": {"name": "r²SCAN", "program": "dft", "known_error": "In our tests its isomer shifts missed 27 measured ones by 0.12 mm/s on average, and its splittings were typically a quarter off, and too large for tin(II)."}, "notes": ["The parameters are for atoms at rest. Velocities are for the γ ray of 23.87 keV. The splitting has the sign of eQVzz, for the excited level's tabulated quadrupole moment Q of −132 mb (Stone, IAEA, INDC(NDS)-0833, 2021).", "The isomer shift is against CaSnO₃ or SnO₂, from the density at the nucleus by a straight line that is fitted to the measured shifts of 27 sites. How well it ranks similar crystals hasn't been tested.", "Spin–orbit coupling is left out, which can move the gradients at and beside Sn. In our tests it moved some heavy elements' by next to nothing, and Bi's in Bi₂Se₃ by over half.", "Where the asymmetry is near 1, the signs and Vzz's axis say little.", "The remaining notes are on the crystal's structure and ground state.", "The gap in r²SCAN is typically 20 to 30% too narrow, by our tests."], "structure": {"cell": {"a": 8.2, "b": 5.222, "c": 13.45, "beta": 108.99}, "sites": [["Sn", "4e", 0.2315, 0.2474, 0.1474], ["P", "4e", 0.2004, 0.7419, 0.4808], ["P", "4e", 0.3255, 0.7278, 0.3014], ["O", "4e", 0.0264, 0.6945, 0.902], ["O", "4e", 0.2126, 0.0353, 0.0175], ["O", "4e", 0.2153, 0.5611, 0.7347], ["O", "4e", 0.2401, 0.0328, 0.7732], ["O", "4e", 0.2612, 0.5738, 0.0718], ["O", "4e", 0.3375, 0.7238, 0.9205], ["O", "4e", 0.4917, 0.2284, 0.1997]], "relaxed_in": "r²SCAN", "starting_structure": "a calculated one from the Materials Project"}, "values": {"sites": {"Sn": {"isomer_shift_mm_per_s": -0.37, "quadrupole_splitting_mm_per_s": 0.29, "Vzz_1e21_V_per_m2": -3.04, "asymmetry": 0.94, "Vzz_axis": "at 77° to its shortest bond (to O)"}}}, "ground_state": {"method": "r²SCAN", "program": "dft", "energy_above_hull_meV_per_atom": 0, "magnetic_order": "none"}, "notes_on_the_results": {"notes": ["By Löwdin's projections, Sn's valence shell holds 0.73 s and 1.35 p electrons, of which the p orbital along the axis of Vzz holds 0.46 electrons, and the two across it 0.45 each on average. These counts move charge from anions to cations, so they compare only between sites with like neighbours, and to about 0.03 electron. In our tests an imbalance of under 0.2 electron followed the gradient poorly. In a few test crystals an s electron was worth about +3.6 mm/s of shift, and a p electron −0.4."]}, "run_times": {"this_property": ["r²SCAN single point with electric field gradients (40 atoms, 80 k-points): 24 s on 16 vCPUs (Intel Xeon).", "r²SCAN single point (40 atoms, 80 k-points): 55 s on 16 vCPUs (Intel Xeon).", "Together these used 21 vCPU-minutes."]}}